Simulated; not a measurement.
{"formula": "Nb(S2)(P2S6)", "space_group": "Cmce", "property": "Seebeck coefficient against doping and temperature", "of": {"carriers": "electrons"}, "method": {"name": "Boltzmann equation at a constant relaxation time, on HSE06's bands with spin–orbit coupling, as our own script fitted them to its levels and r²SCAN's", "program": "The DFT code and BoltzTraP2 26.3.1", "known_error": "In our only tests with gaps over 1 eV in r²SCAN, on three oxides and TiCoSb, whose gaps reach 2.2 eV, it fell short of all 14 measured coefficients, typically by a third. Our checks add no k-points between the lines that a note describes, so a value can occasionally be off by several times what they show, above all where many bands cross near an edge, as in a supercell."}, "notes": ["Each mass is that of one parabolic band with as many electrons and the same conductivity or Seebeck coefficient.", "The values without an axis are for grains of all orientations side by side.", "While one sign of carrier conducts, the coefficient depends on how the relaxation time changes with energy, and not on its length. The second set of values has scattering in proportion to the density of states, which in doped crystals missed measurements by more, nearly always falling short, and sometimes had the wrong sign.", "The highest power factor is sought among the dopings of 10¹⁷ to 10²¹ per cm³ that give the coefficient the carriers' own sign, and leave the Fermi level within 0.5 eV of the gap.", "Doping only moves the Fermi level in the static crystal's bands, which is crude at 10²¹ per cm³. Phonon drag and polarons are left out, and whether the crystal can be so doped or so heated isn't calculated.", "The remaining notes are on the crystal's structure and ground state.", "A real form can lie above another if it is made at high pressure or temperature. DFT can also misrank two forms, as r²SCAN puts rutile above anatase, and hcp Co above bcc.", "The gap in r²SCAN+rVV10 is typically 20 to 30% too narrow, by our tests."], "values": {"net_doping_per_cm3": [1e+18, 1e+19, 1e+20, 1e+21], "seebeck_coefficient_microvolt_per_K": {"300 K": [-615, -418, -228, -59], "600 K": [-693, -495, -298, -110], "900 K": [-731, -533, -335, -141]}, "seebeck_coefficient_with_scattering_by_density_of_states_microvolt_per_K": {"300 K": [-549, -352, -168, -37], "600 K": [-652, -454, -260, -96], "900 K": [-709, -511, -315, -137]}, "seebeck_coefficient_by_axis_microvolt_per_K": {"a": {"300 K": [-563, -365, -173, -64], "600 K": [-659, -461, -267, -102], "900 K": [-705, -507, -310, -121]}, "b": {"300 K": [-622, -424, -234, -63], "600 K": [-703, -505, -308, -124], "900 K": [-744, -546, -348, -157]}, "c": {"300 K": [-628, -431, -239, -51], "600 K": [-683, -484, -286, -79], "900 K": [-705, -507, -308, -101]}}, "conductivity_over_relaxation_time_1e18_per_ohm_m_s": {"300 K": [0.0093, 0.093, 0.88, 6.3], "600 K": [0.0068, 0.067, 0.66, 5.2], "900 K": [0.0055, 0.055, 0.54, 4.5]}, "conductivity_over_relaxation_time_by_axis_1e18_per_ohm_m_s": {"a": {"300 K": [0.0039, 0.038, 0.32, 1.3], "600 K": [0.002, 0.02, 0.18, 1.2], "900 K": [0.0014, 0.014, 0.13, 1.0]}, "b": {"300 K": [0.016, 0.16, 1.6, 12], "600 K": [0.013, 0.13, 1.2, 10], "900 K": [0.011, 0.11, 1.1, 9.4]}, "c": {"300 K": [0.0078, 0.077, 0.75, 5.8], "600 K": [0.0058, 0.057, 0.56, 4.2], "900 K": [0.0043, 0.043, 0.42, 3.2]}}, "fermi_level_above_the_conduction_band_bottom_eV": {"300 K": [-0.12, -0.06, 0.0, 0.11], "600 K": [-0.31, -0.19, -0.06, 0.09], "900 K": [-0.51, -0.33, -0.15, 0.07]}, "conductivity_mass_in_electron_masses": {"300 K": [3.0, 3.0, 3.2, 4.5], "600 K": [4.2, 4.2, 4.3, 5.4], "900 K": [5.2, 5.2, 5.3, 6.2]}, "seebeck_mass_in_electron_masses": {"300 K": [2.6, 2.6, 2.6, 2.0], "600 K": [2.3, 2.3, 2.3, 2.0], "900 K": [2.1, 2.1, 2.1, 1.9]}, "highest_power_factor_over_relaxation_time_1e10_W_per_m_K2_s": {"300 K": 5.2, "600 K": 8.0, "900 K": 9.8}, "doping_at_that_power_factor_per_cm3": {"300 K": 2e+20, "600 K": 4e+20, "900 K": 6e+20}, "seebeck_coefficient_at_that_power_factor_microvolt_per_K": {"300 K": -162, "600 K": -183, "900 K": -185}, "gap_of_these_bands_eV": 2.25}, "structure": {"cell": {"a": 20.206, "b": 11.619, "c": 9.576}, "sites": [["Nb", "8d", 0.0705, 0, 0], ["P", "16g", 0.1889, 0.1862, 0.0162], ["S", "8f", 0, 0.014, 0.7845], ["S", "8f", 0, 0.143, 0.1253], ["S", "16g", 0.113, 0.1896, 0.8822], ["S", "16g", 0.1668, 0.0754, 0.1673], ["S", "16g", 0.2178, 0.1476, 0.5778]], "relaxed_in": "r²SCAN+rVV10", "starting_structure": "a measured one from the Crystallography Open Database"}, "ground_state": {"method": "r²SCAN+rVV10", "program": "dft", "energy_above_hull_meV_per_atom": 10, "magnetic_order": "none"}, "notes_on_the_results": {"notes": ["The bands are r²SCAN's, corrected by a fit to HSE06's own levels at 34 k-points. Near the edges the fit misses a point that is left out of it by about 2 meV, on average.", "The bands have a gap of 2.25 eV, against a gap of 1.56 eV in r²SCAN with spin–orbit coupling.", "Within 0.3 eV of their bottom, the conduction bands have minima at the zone-boundary point k = (1, 0, 0) (one valley), at the zone-boundary point k = (1, 0, 0.5) (one valley, 0.10 eV higher), at a point near k = (0, 0.61, 0.27) (4 valleys, 0.24 eV higher) and at a point near k = (0, 0.5, 0.5) (2 valleys, 0.26 eV higher). Here k is in the reciprocal axes of the conventional cell. Valleys with a barrier of under 15 meV between them count as one. Where two bands cross, the interpolation can make the crossing look like a valley.", "The sums count the calculated bands' states within 1.2 eV of the band edges, with BoltzTraP2's limit on the Fermi function's argument (fd._FD_XMAX) set to 60. For the second set, our script finds the mean squared velocity at each energy in bins of 0.005 meV, on up to eight randomly shifted k-meshes.", "BoltzTraP2 interpolated the bands from 178 k-points that symmetry leaves distinct, and misses further points near the edges by about 3 meV. The crystal's lattice planes lie up to 10.1 Å apart, so each k-point near a band edge was put on a line of 16 across the zone, at right angles to those planes. As a check, the sums were repeated with lines of half as many, and with a Fourier series that is smoother from one line to the next, each time with other random shifts. That changes the given tables of Seebeck coefficients and conductivities by 2% or less, with a coefficient's size taken as at least 86 μV/K and at most 500.", "The remaining notes are on the crystal's structure and ground state.", "The crystal lies 10 meV per atom above another structure of this formula, a measured one (COD 1536801) in space group P-4n2."]}, "run_times": {"this_property": ["r²SCAN single point (44 atoms, 8 k-points): 20 s on 4 vCPUs (Intel Xeon 6975P-C).", "r²SCAN single point (44 atoms, 32 k-points): 16 s on 16 vCPUs (AMD EPYC).", "r²SCAN single point with band energies, 2 runs (44 atoms, 8 k-points): 16 s (bands at 15 k-points) and 29 s (bands at 30 k-points) on 16 vCPUs (AMD EPYC).", "r²SCAN+SOC single point with band energies, 4 runs (44 atoms, 8 k-points): from 21 s (bands at 4 k-points) to 79 s (bands at 31 k-points) on 16 vCPUs, summing to 3.8 min.", "Gaussian-process model of a hybrid's correction to the bands, 3 runs: 1 to 3 s each on 4 vCPUs (Intel Xeon), summing to 6 s.", "HSE06+SOC single point with band energies, 5 runs (44 atoms, 6 k-points, bands at 6 k-points, light settings): 6.5 to 12 min each on 32 vCPUs (Intel Xeon), summing to 47 min.", "r²SCAN+SOC single point with band energies, 3 runs (44 atoms, 8 k-points): from 3.1 min to 5.6 min (both of those: bands at 49 k-points) on 16 vCPUs (Intel Xeon), summing to 14 min.", "BoltzTraP2, band interpolation and Boltzmann transport, 3 runs (44 atoms, 24 bands): from 11 s (100 irreducible k-points) to 15 s (178 irreducible k-points) on 4 vCPUs (AMD EPYC), summing to 39 s.", "BoltzTraP2, band interpolation and search for valleys (44 atoms, 24 bands, 38 irreducible k-points): 2 s on 4 vCPUs (AMD EPYC).", "Together these used 30 vCPU-hours."]}}